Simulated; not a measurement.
{"formula": "ZnGa2Te3S", "space_group": "P1", "property": "Seebeck coefficient against doping and temperature", "of": {"carriers": "electrons"}, "method": {"name": "Boltzmann equation at a constant relaxation time, on HSE06's bands with spin–orbit coupling, as our own script fitted them to its levels and r²SCAN's", "program": "The DFT code and BoltzTraP2 26.3.1", "known_error": "In our only tests with gaps over 1 eV in r²SCAN, on three oxides and TiCoSb, whose gaps reach 2.2 eV, it fell short of all 14 measured coefficients, typically by a third."}, "notes": ["BoltzTraP2 interpolated the bands from 640 k-points that symmetry leaves distinct, and misses further points near the edges by about 1 meV.", "Each mass is that of one parabolic band with as many electrons and the same conductivity or Seebeck coefficient.", "The values without an axis are for grains of all orientations side by side. In so low a symmetry the axes are the conductivity's principal ones, which are found anew at each doping and temperature.", "While one sign of carrier conducts, the coefficient depends on how the relaxation time changes with energy, and not on its length. The second set of values has scattering in proportion to the density of states, which in doped crystals missed measurements by more, nearly always falling short, and sometimes had the wrong sign.", "Doping only moves the Fermi level in the static crystal's bands, which is crude at 10²¹ per cm³. Phonon drag and polarons are left out, and whether the crystal can be so doped or so heated isn't calculated.", "The remaining notes are on the crystal's structure and ground state.", "The gap in r²SCAN+rVV10 is typically 20 to 30% too narrow, by our tests.", "With spin–orbit coupling a gap in r²SCAN+rVV10 is usually too narrow, so it needn't be nearer the real one than the gap without."], "caution": "Some of these results are doubtful; see the notes after them.", "values": {"net_doping_per_cm3": [1e+18, 1e+19, 1e+20, 1e+21], "seebeck_coefficient_microvolt_per_K": {"300 K": [-313, -136, -60, null], "600 K": [-419, -233, -118, null], "900 K": [-509, -319, -176, null]}, "seebeck_coefficient_with_scattering_by_density_of_states_microvolt_per_K": {"300 K": [-265, -93, 4, null], "600 K": [-347, -158, -17, null], "900 K": [-404, -211, -50, null]}, "seebeck_coefficient_by_axis_microvolt_per_K": {"best conducting": {"300 K": [-315, -137, -60, null], "600 K": [-421, -235, -118, null], "900 K": [-510, -320, -175, null]}, "second": {"300 K": [-313, -135, -56, null], "600 K": [-416, -230, -114, null], "900 K": [-504, -313, -170, null]}, "third": {"300 K": [-310, -133, -66, null], "600 K": [-420, -235, -128, null], "900 K": [-519, -329, -188, null]}}, "conductivity_over_relaxation_time_1e18_per_ohm_m_s": {"300 K": [0.12, 1.1, 9.7, null], "600 K": [0.11, 1.1, 9.2, null], "900 K": [0.097, 0.96, 8.3, null]}, "conductivity_over_relaxation_time_by_axis_1e18_per_ohm_m_s": {"best conducting": {"300 K": [0.15, 1.5, 13, null], "600 K": [0.15, 1.4, 12, null], "900 K": [0.13, 1.3, 11, null]}, "second": {"300 K": [0.14, 1.3, 11, null], "600 K": [0.13, 1.2, 10, null], "900 K": [0.11, 1.1, 9.1, null]}, "third": {"300 K": [0.063, 0.61, 5.1, null], "600 K": [0.058, 0.57, 5.0, null], "900 K": [0.053, 0.52, 4.7, null]}}, "undoped_seebeck_coefficient_microvolt_per_K": {"900 K": -422}, "undoped_seebeck_coefficient_with_scattering_by_density_of_states_microvolt_per_K": {"900 K": -832}, "undoped_seebeck_coefficient_by_axis_microvolt_per_K": {"best conducting": {"900 K": -349}, "second": {"900 K": -404}, "third": {"900 K": -682}}, "undoped_conductivity_over_relaxation_time_1e18_per_ohm_m_s": {"900 K": 0.00012}, "undoped_conductivity_over_relaxation_time_by_axis_1e18_per_ohm_m_s": {"best conducting": {"900 K": 0.00017}, "second": {"900 K": 0.00014}, "third": {"900 K": 5.8e-05}}, "undoped_carriers_of_each_sign_per_cm3": {"900 K": 890000000000000.0}, "fermi_level_above_the_conduction_band_bottom_eV": {"300 K": [-0.03, 0.06, 0.25, null], "600 K": [-0.12, 0.02, 0.23, null], "900 K": [-0.24, -0.05, 0.18, null]}, "conductivity_mass_in_electron_masses": {"300 K": [0.24, 0.24, 0.29, null], "600 K": [0.26, 0.26, 0.31, null], "900 K": [0.29, 0.29, 0.34, null]}, "seebeck_mass_in_electron_masses": {"300 K": [0.24, 0.25, 0.44, null], "600 K": [0.28, 0.29, 0.48, null], "900 K": [0.38, 0.4, 0.56, null]}, "highest_power_factor_over_relaxation_time_1e10_W_per_m_K2_s": {"300 K": 6.6, "600 K": 24, "900 K": 44}, "doping_at_that_power_factor_per_cm3": {"300 K": 7e+20, "600 K": 8e+20, "900 K": 8e+20}, "seebeck_coefficient_at_that_power_factor_microvolt_per_K": {"300 K": -38, "600 K": -69, "900 K": -97}, "with_a_coefficient_of_at_least_100_microvolt_per_K": {"highest_power_factor_over_relaxation_time_1e10_W_per_m_K2_s": {"300 K": 2.1, "600 K": 17, "900 K": 44}, "doping_at_that_power_factor_per_cm3": {"300 K": 1e+19, "600 K": 2e+20, "900 K": 8e+20}, "seebeck_coefficient_at_that_power_factor_microvolt_per_K": {"300 K": -126, "600 K": -100, "900 K": -100}}, "gap_of_these_bands_eV": 1.68}, "structure": {"cell": {"a": 5.817, "b": 5.843, "c": 6.986, "alpha": 114.53, "beta": 113.03, "gamma": 91.38}, "sites": [["Zn", "1a", 0, 0, 0], ["Ga", "1a", 0.5345, 0.5364, 0.0028], ["Ga", "1a", 0.7601, 0.3014, 0.5267], ["Te", "1a", 0.147, 0.1331, 0.7376], ["Te", "1a", 0.3871, 0.8898, 0.2806], ["Te", "1a", 0.9236, 0.4291, 0.2779], ["S", "1a", 0.6452, 0.6459, 0.7617]], "relaxed_in": "r²SCAN+rVV10", "starting_structure": "a calculated one from the Open Quantum Materials Database"}, "ground_state": {"method": "r²SCAN+rVV10", "program": "dft", "energy_above_hull_meV_per_atom": 29, "magnetic_order": "none"}, "notes_on_the_results": {"notes": ["The bands are r²SCAN's, corrected by a fit to HSE06's own levels at 46 k-points. Near the edges the fit misses a point that is left out of it by about 3 meV, on average.", "The bands have a gap of 1.68 eV, against a gap of 1.28 eV in r²SCAN with spin–orbit coupling.", "Within 0.3 eV of their bottom, the conduction bands have minima at the zone-boundary point k = (0.5, 0.5, −0.5) (one valley), at Γ (one valley, 0.20 eV higher) and at the zone-boundary point k = (0, 0, 0.5) (one valley, 0.26 eV higher). Here k is in the reciprocal axes of the conventional cell. Valleys with a barrier of under 15 meV between them count as one.", "The undoped values hang on the gap, and the coefficient above all on the assumption that electrons and holes have the same relaxation time. At 900 K they hold only for a perfect crystal, since a real one's defects can outnumber so few carriers. At 900 K the coefficient can be tens of μV/K off, since the sums count no state over 18 kT from the Fermi level. At 300 and 600 K the gap is too wide for the sums to give them.", "A null Seebeck coefficient at one doping is where the Fermi level would lie over 0.5 eV beyond the gap, which wasn't calculated.", "The highest power factor is sought among the dopings of 10¹⁷ to 10²¹ per cm³ that give the coefficient the carriers' own sign, and leave the Fermi level within 0.5 eV of the gap. At 300 and 600 K it is still rising at one of those limits. At 300, 600 and 900 K its coefficient is under 100 μV/K in size, so the carriers' own conduction of heat would leave a poor thermoelectric."]}, "run_times": {"this_property": ["r²SCAN single point (7 atoms, 4×4×4 k-mesh): 15 s on 4 vCPUs (AMD EPYC).", "r²SCAN single point (7 atoms, 240 k-points): 13 s on 16 vCPUs (AMD EPYC).", "r²SCAN single point with band energies (7 atoms, 4×4×4 k-mesh, bands at 196 k-points): 15 s on 16 vCPUs (AMD EPYC).", "r²SCAN single point with band energies (7 atoms, 4×4×4 k-mesh, bands at 30 k-points): 20 s on 4 vCPUs (AMD EPYC).", "r²SCAN+SOC single point with band energies, 7 runs (7 atoms, 4×4×4 k-mesh): from 18 s (bands at 14 k-points) to 64 s (bands at 122 k-points) on 16 vCPUs, summing to 5.2 min.", "Gaussian-process model of a hybrid's correction to the bands, 3 runs: 3 to 4 s each on 4 vCPUs (Intel Xeon), summing to 11 s.", "HSE06+SOC single point with band energies, 2 runs (7 atoms, 3×3×3 k-mesh, light settings): 2.0 min (bands at 18 k-points) and 3.2 min (bands at 14 k-points) on 16 vCPUs (Intel Xeon).", "BoltzTraP2, band interpolation and Boltzmann transport (7 atoms, 14 bands, 640 irreducible k-points): 12 s on 4 vCPUs (Intel Xeon).", "BoltzTraP2, band interpolation and search for valleys (7 atoms, 14 bands, 640 irreducible k-points): 9 s on 4 vCPUs (Intel Xeon).", "Together these used 3.0 vCPU-hours."]}}